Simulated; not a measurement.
{"material": "amorphous SiO₂/largely crystalline HfO₂ with an oxide layer of 75% Zr and 25% P", "family": "dipole layers between amorphous silica and largely crystalline hafnia", "design": {"dopant": "P", "codopant": "Zr", "share": 75}, "added_cations_1e14_per_cm2": {"P": 1.81, "Zr": 5.44}, "method": "Learned potentials made this structure. NEP89 quenched the two films, and PET-MAD relaxed them, and then, with every mass set to 25 u, melted the middle of the stack at 5000 K, held it at 3200 K for 4.5 ps, cooled it to 1400 K in 9 ps and then to 100 K, and relaxed it. r²SCAN at 500 eV (PAW, Γ point, dipole correction) then relaxed it for up to 12 steps, towards 0.12 eV/Å. Atoms tagged 0 stayed where the potentials put them, and those tagged 2 moved as one body. The undoped stacks' and crystalline oxides' values were calculated beforehand in the DFT code, with the same PAW files. A threshold shift is the vacuum step of a blank, which is the same stack with a layer of HfO₂, less this stack's. In trials with P alone, no chain of bonds joined the silica to the hafnia in 3 of 16 cells. The shift of such a cell is that of two separate faces with the oxide between them, and not of a bonded gate stack.", "check_against_measurements": "This method missed its check: for six elements, differences between mean shifts were 0.32 V off, where 0.25 was allowed and predicting no change gives 0.44. That supports a large change's direction, and not its size. The other quantities are unchecked. No measured shift was compared for P. No measured shift was compared for Zr.", "limits": "There is no silicon channel, gate metal or fixed charge, and the layer was put at the interface by hand. The potentials have no explicit long-range electrostatics. PET-MAD's energies favour large dipoles more than r²SCAN's do, so it probably exaggerates differences between layers. The slab's free faces can set its gap. The melt's height is fixed by an assumed volume for each oxide, which the added thickness mostly repeats.", "note": "This is one small glass. Its step scatters from glass to glass by 0.6 to 1.2 V, depending on the layer, so only the mean of many is a prediction. A state's shares are as the DFT code divides it among the atoms, and another division would give other shares.", "zero_of_the_shifts": "The blank only adds HfO₂ to HfO₂, which should shift nothing, yet its vacuum step lies 0.26 ± 0.05 V from that of the stack with no layer, for an unknown cause. So the zero of these shifts is unsure by about that much, and those from the blank were mostly more negative than the measured ones. This layer's mean shift is negative from the blank and positive from the stack with no layer, so the calculation doesn't show which way it moves a threshold.", "threshold_shift_of_all_cells_V": {"mean": -0.114, "standard_error": 0.075, "cells": 125, "mean_from_the_stack_with_no_layer": 0.138}, "r2SCAN": {"vacuum_step_hafnia_less_silica_eV": -1.82, "slab_gap_eV": 4.394, "highest_filled_state_shares": {"O": 0.95, "Si": 0.04, "Hf": 0.0, "Zr": 0.0, "P": 0.0}, "lowest_empty_state_shares": {"O": 0.37, "Si": 0.0, "Hf": 0.26, "Zr": 0.37, "P": 0.0}, "threshold_shift_V": -0.038, "largest_force_left_eV_per_angstrom": 0.069, "dopants": {"P": {"effective_coordination_number": 3.98, "oxygen_bond_angstrom": 1.544, "share_of_its_oxygens_on_Si": 0.25, "share_of_its_oxygens_on_Hf": 0.38}, "Zr": {"effective_coordination_number": 5.51, "oxygen_bond_angstrom": 2.104, "share_of_its_oxygens_on_Si": 0.29, "share_of_its_oxygens_on_Hf": 0.61}}, "Si_O_Si_bridges": 43, "oxygens_on_one_Si": 10, "O_O_bonds": 0}, "structure_from_the_learned_potentials": {"cell_angstrom": [10.5, 10.5, 30.0], "elements": "O O Si O Si O O O O O Si Si O O O O O O O Si O O Si O O O O O Si O O O O Si O Si O Si O O Si O O O Si O O O Si O Si Si Si Si Si O O O O O O O O O Si Si Si Si O Si O Si Hf O O O Hf Hf O O O O O O Hf Hf O O O O O O O O O O O O O O O Hf Hf O O Hf Hf O O Hf Hf O O O Hf O O Hf Hf Hf O Hf O O O O O Hf O O Hf Hf O Hf O O O O Hf Hf O O Hf Hf Zr P O O Zr Zr O O Zr O O Zr O O O O O O O P O O O Zr O", "tags": "0001001101111000001110110011010100000101011001001011111111001111100000001122122121212221211112212222221121111222212211221121211222112111121211121111111111111111111111111", "positions_angstrom": [[3.497, 2.172, 6.508], [4.709, 10.22, 8.835], [0.591, 2.062, 8.87], [7.479, 2.022, 10.41], [2.102, 1.363, 6.518], [1.678, 7.81, 5.41], [0.832, 1.898, 10.453], [3.466, 3.178, 10.932], [9.574, 1.588, 8.526], [8.922, 10.434, 10.266], [7.462, 3.427, 11.161], [9.278, 4.332, 13.32], [5.831, 3.598, 11.143], [1.025, 2.388, 5.852], [9.637, 4.157, 6.601], [4.038, 8.484, 6.062], [7.383, 0.137, 8.477], [5.687, 0.768, 6.668], [5.542, 5.502, 13.16], [4.784, 2.463, 10.385], [9.502, 5.598, 12.326], [10.448, 8.305, 9.143], [4.356, 10.182, 10.39], [8.04, 3.42, 12.672], [1.365, 6.654, 7.79], [8.922, 6.267, 8.221], [7.619, 6.612, 10.546], [2.295, 7.746, 10.058], [2.509, 8.99, 6.168], [7.976, 9.003, 16.853], [2.26, 10.498, 5.642], [2.83, 0.131, 10.482], [4.19, 7.248, 8.438], [8.236, 1.189, 9.345], [9.948, 6.637, 5.875], [6.011, 10.142, 7.809], [7.526, 5.428, 6.181], [3.866, 7.324, 10.095], [5.747, 3.474, 6.582], [4.626, 8.628, 10.812], [4.978, 2.168, 7.122], [8.441, 4.292, 10.192], [10.454, 3.32, 13.679], [4.911, 2.234, 8.765], [9.001, 5.64, 6.729], [7.595, 7.174, 13.136], [5.216, 6.1, 6.542], [1.629, 1.094, 8.066], [1.556, 0.685, 11.267], [0.963, 3.523, 8.229], [6.217, 6.763, 13.849], [7.909, 5.579, 9.342], [5.131, 9.612, 14.57], [3.238, 1.283, 13.745], [8.546, 6.868, 11.887], [3.97, 6.008, 10.996], [5.408, 8.15, 13.948], [1.942, 1.192, 12.749], [6.573, 4.87, 8.635], [2.074, 9.091, 7.72], [4.411, 9.249, 16.022], [5.12, 0.98, 11.041], [0.636, 9.884, 11.346], [4.206, 10.471, 13.571], [9.943, 9.214, 10.478], [6.244, 4.941, 7.028], [4.938, 7.596, 7.07], [1.471, 7.997, 8.716], [6.199, 8.6, 7.342], [1.042, 6.544, 6.191], [1.518, 5.007, 5.908], [0.704, 3.779, 6.627], [9.852, 9.027, 20.405], [5.854, 3.018, 18.949], [6.319, 6.556, 22.775], [9.819, 4.034, 22.585], [8.101, 1.338, 19.372], [8.069, 5.441, 23.067], [8.065, 9.32, 24.521], [4.532, 4.998, 20.85], [6.319, 4.032, 22.583], [10.107, 5.452, 18.955], [2.818, 6.556, 22.777], [9.844, 7.924, 18.382], [4.568, 5.442, 23.067], [1.067, 0.194, 23.053], [8.072, 6.881, 24.587], [4.536, 10.364, 20.963], [9.818, 1.313, 22.767], [1.14, 8.796, 16.807], [6.333, 5.764, 19.078], [9.76, 10.479, 18.944], [2.615, 0.082, 18.874], [4.566, 9.321, 24.525], [4.569, 6.881, 24.59], [1.096, 2.79, 20.722], [6.316, 9.284, 22.572], [4.567, 4.067, 24.536], [9.819, 6.559, 22.765], [4.566, 1.626, 24.582], [9.819, 9.287, 22.57], [6.319, 8.031, 24.158], [4.377, 2.866, 17.682], [3.085, 8.128, 18.474], [2.818, 9.282, 22.571], [6.435, 4.227, 20.43], [1.05, 1.401, 19.261], [1.128, 8.01, 20.188], [4.517, 1.028, 17.114], [1.067, 5.442, 23.066], [9.819, 8.029, 24.152], [1.069, 4.068, 24.538], [1.068, 1.625, 24.584], [0.906, 0.982, 17.152], [2.818, 8.03, 24.158], [2.818, 1.308, 22.766], [6.406, 0.02, 15.08], [1.297, 7.05, 18.235], [9.818, 2.775, 24.165], [6.318, 2.774, 24.163], [7.685, 1.098, 17.297], [0.528, 2.14, 15.301], [8.067, 4.067, 24.54], [2.738, 5.678, 19.047], [2.817, 4.032, 22.582], [8.053, 8.012, 20.284], [8.192, 5.33, 20.793], [4.567, 0.192, 23.051], [1.064, 6.88, 24.587], [6.318, 1.309, 22.769], [6.22, 9.207, 20.452], [2.596, 4.204, 20.465], [8.068, 1.625, 24.586], [4.524, 6.733, 19.167], [9.584, 0.456, 15.213], [9.379, 2.847, 16.076], [1.015, 5.252, 21.031], [1.067, 9.32, 24.524], [9.883, 3.999, 20.426], [8.068, 0.195, 23.052], [2.819, 2.811, 18.897], [9.806, 2.513, 18.988], [2.855, 9.237, 20.4], [2.818, 2.774, 24.161], [3.978, 4.513, 12.454], [2.617, 4.881, 15.751], [1.04, 0.004, 20.88], [2.894, 5.178, 14.273], [9.816, 9.758, 16.958], [7.928, 1.724, 15.502], [1.904, 6.045, 16.475], [6.408, 0.182, 19.116], [8.377, 6.481, 18.875], [3.95, 2.704, 13.607], [8.113, 5.421, 17.082], [2.711, 10.192, 16.894], [6.824, 3.646, 15.731], [4.508, 7.84, 20.754], [1.749, 3.613, 15.921], [5.79, 8.313, 18.543], [3.939, 4.519, 16.531], [6.558, 6.199, 15.383], [8.131, 10.491, 20.941], [7.519, 5.018, 15.758], [7.957, 2.848, 20.645], [2.442, 0.978, 15.173], [8.632, 5.032, 14.672], [6.218, 9.885, 17.234], [9.411, 8.14, 11.558]]}, "structure_after_r2SCAN": {"cell_angstrom": [10.5, 10.5, 30.0], "elements": "O O Si O Si O O O O O Si Si O O O O O O O Si O O Si O O O O O Si O O O O Si O Si O Si O O Si O O O Si O O O Si O Si Si Si Si Si O O O O O O O O O Si Si Si Si O Si O Si Hf O O O Hf Hf O O O O O O Hf Hf O O O O O O O O O O O O O O O Hf Hf O O Hf Hf O O Hf Hf O O O Hf O O Hf Hf Hf O Hf O O O O O Hf O O Hf Hf O Hf O O O O Hf Hf O O Hf Hf Zr P O O Zr Zr O O Zr O O Zr O O O O O O O P O O O Zr O", "tags": "0001001101111000001110110011010100000101011001001011111111001111100000001122122121212221211112212222221121111222212211221121211222112111121211121111111111111111111111111", "positions_angstrom": [[3.497, 2.172, 6.508], [4.709, 10.22, 8.835], [0.591, 2.062, 8.87], [7.545, 2.041, 10.444], [2.102, 1.363, 6.518], [1.678, 7.81, 5.41], [0.821, 1.94, 10.445], [3.486, 3.215, 10.911], [9.574, 1.588, 8.526], [8.926, 10.45, 10.263], [7.483, 3.45, 11.179], [9.288, 4.498, 13.258], [5.86, 3.616, 11.144], [1.025, 2.388, 5.852], [9.637, 4.157, 6.601], [4.038, 8.484, 6.062], [7.383, 0.137, 8.477], [5.687, 0.768, 6.668], [5.541, 5.602, 13.112], [4.805, 2.494, 10.378], [9.426, 5.72, 12.221], [10.448, 8.305, 9.143], [4.382, 10.223, 10.395], [8.067, 3.466, 12.707], [1.365, 6.654, 7.79], [8.922, 6.267, 8.221], [7.572, 6.699, 10.474], [2.302, 7.788, 10.058], [2.509, 8.99, 6.168], [7.92, 9.257, 16.704], [2.26, 10.498, 5.642], [2.872, 0.221, 10.505], [4.19, 7.248, 8.438], [8.236, 1.189, 9.345], [9.948, 6.637, 5.875], [6.011, 10.142, 7.809], [7.526, 5.428, 6.181], [3.872, 7.376, 10.077], [5.747, 3.474, 6.582], [4.627, 8.665, 10.82], [4.978, 2.168, 7.122], [8.43, 4.347, 10.217], [10.572, 3.598, 13.506], [4.911, 2.234, 8.765], [9.001, 5.64, 6.729], [7.523, 7.347, 13.037], [5.216, 6.1, 6.542], [1.629, 1.094, 8.066], [1.563, 0.742, 11.245], [0.963, 3.523, 8.229], [6.164, 6.909, 13.764], [7.894, 5.606, 9.332], [5.098, 9.777, 14.406], [3.225, 1.414, 13.65], [8.481, 6.987, 11.814], [3.984, 6.045, 10.946], [5.329, 8.283, 13.851], [1.889, 1.34, 12.708], [6.573, 4.87, 8.635], [2.074, 9.091, 7.72], [4.403, 9.516, 15.884], [5.179, 1.014, 11.022], [0.673, 9.922, 11.297], [4.126, 10.573, 13.402], [9.966, 9.25, 10.452], [6.244, 4.941, 7.028], [4.938, 7.596, 7.07], [1.471, 7.997, 8.716], [6.199, 8.6, 7.342], [1.042, 6.544, 6.191], [1.518, 5.007, 5.908], [0.704, 3.779, 6.627], [9.788, 9.487, 20.184], [5.872, 3.406, 18.716], [6.253, 7.053, 22.532], [9.753, 4.53, 22.343], [8.033, 1.804, 19.107], [8.003, 5.938, 22.825], [7.998, 9.817, 24.278], [4.481, 5.452, 20.601], [6.253, 4.528, 22.341], [10.066, 5.925, 18.727], [2.752, 7.052, 22.534], [9.795, 8.358, 18.204], [4.502, 5.938, 22.824], [1.001, 0.69, 22.81], [8.006, 7.378, 24.345], [4.473, 10.841, 20.721], [9.752, 1.809, 22.524], [1.056, 9.117, 16.591], [6.265, 6.22, 18.836], [9.677, 10.908, 18.72], [2.566, 0.506, 18.684], [4.5, 9.818, 24.282], [4.502, 7.377, 24.348], [1.028, 3.252, 20.467], [6.25, 9.781, 22.329], [4.501, 4.564, 24.294], [9.753, 7.055, 22.523], [4.5, 2.122, 24.339], [9.753, 9.784, 22.327], [6.253, 8.527, 23.915], [4.375, 3.188, 17.475], [3.018, 8.56, 18.213], [2.752, 9.778, 22.328], [6.388, 4.679, 20.178], [1.0, 1.838, 19.021], [1.077, 8.471, 19.966], [4.494, 1.348, 16.926], [1.001, 5.938, 22.823], [9.753, 8.526, 23.91], [1.003, 4.564, 24.295], [1.002, 2.121, 24.341], [0.839, 1.293, 16.958], [2.752, 8.527, 23.916], [2.751, 1.805, 22.523], [6.375, 0.225, 14.835], [1.21, 7.432, 18.016], [9.752, 3.271, 23.923], [6.252, 3.27, 23.921], [7.705, 1.379, 17.007], [0.542, 2.358, 15.1], [8.001, 4.564, 24.297], [2.671, 6.124, 18.832], [2.75, 4.528, 22.34], [7.98, 8.488, 20.051], [8.131, 5.808, 20.536], [4.5, 0.689, 22.809], [0.997, 7.377, 24.345], [6.252, 1.805, 22.527], [6.153, 9.678, 20.223], [2.54, 4.648, 20.229], [8.002, 2.122, 24.343], [4.456, 7.172, 18.949], [9.567, 0.709, 14.957], [9.348, 3.089, 15.763], [0.963, 5.706, 20.794], [1.001, 9.816, 24.281], [9.827, 4.452, 20.172], [8.002, 0.692, 22.81], [2.827, 3.207, 18.707], [9.759, 2.954, 18.737], [2.792, 9.671, 20.192], [2.752, 3.271, 23.919], [3.971, 4.61, 12.403], [2.551, 5.144, 15.602], [0.964, 0.475, 20.652], [2.835, 5.366, 14.109], [9.736, 10.096, 16.761], [7.903, 1.969, 15.179], [1.812, 6.322, 16.268], [6.37, 0.616, 18.868], [8.305, 6.944, 18.64], [3.982, 2.811, 13.563], [8.096, 5.603, 16.989], [2.683, 10.426, 16.768], [6.788, 3.864, 15.61], [4.424, 8.289, 20.538], [1.737, 3.842, 15.808], [5.706, 8.752, 18.358], [3.892, 4.862, 16.375], [6.546, 6.412, 15.304], [8.066, 10.987, 20.705], [7.503, 5.222, 15.66], [7.927, 3.324, 20.397], [2.438, 1.153, 15.068], [8.613, 5.252, 14.566], [6.189, 10.244, 17.02], [9.412, 8.22, 11.546]]}, "run_times": ["melt and quench of 2 cells with the learned potential PET-MAD, 64 runs (169 atoms): 2,249 to 5,240 s each on 4 vCPUs (AMD EPYC, Intel Xeon).", "r²SCAN relaxation, 126 runs (169 atoms): 118 to 813 s each on 16 vCPUs (AMD EPYC, Intel Xeon).", "HSE06 single point, 3 runs (169 atoms): 500 to 731 s each on 16 vCPUs (AMD EPYC)."]}